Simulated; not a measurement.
{"formula": "Li2Mg2Si4O11", "space_group": "P-1", "property": "orbital make-up of the electronic states", "method": {"name": "r²SCAN, with Löwdin's projections of the states", "program": "our DFT code", "known_error": "In our tests on 61 crystals, our DFT code and VASP agreed within 0.05 eV on a centre and 1 point on a share nine times in ten, but another choice of orbitals often changes a share by 10 to 60% of itself, and typically moves a centre by 0.1 eV, or by 0.3 for an early metal's d and 0.7 for a metal's p."}, "notes": ["Our DFT code projects the states on free atoms' orbitals, made orthogonal by Löwdin's method, and our own script averages over energy, so counts and shares are approximate.", "A shell's centre is the mean energy of the middle 80% of its filled states, over all its element's atoms, and its marks are the means around their 10% and 90% points. Its count includes its share of the bonds, so a formally empty shell has one too.", "What a shell has below the lowest energy that is counted, as in the 2s bands of N, O and F, is left out, so its count can be short.", "Energies are from the valence-band top, and states are counted down to −12 eV. A shell may have gaps between its marks, so its centre is a mean and needn't be a level. Weight in a distant band can pull a mark far out, and the centre too.", "The shares of the highest filled and the lowest empty state are means over any states that are degenerate with them. Those within 0.3 eV can differ, since a flatter band nearby can outweigh that state.", "The remaining notes are on the crystal's structure and ground state.", "The gap in r²SCAN is typically 20 to 30% too narrow, by our tests."], "caution": "Some of these results are doubtful; see the notes after them.", "values": {"filled_shells": {"Si 3p": {"electrons_per_atom": 0.9, "centre_eV": -4.26, "lower_mark_eV": -6.6, "upper_mark_eV": -1.7}, "O 2p": {"electrons_per_atom": 5.2, "centre_eV": -2.39, "lower_mark_eV": -5.7, "upper_mark_eV": -0.5}}, "shares_within_0.3_eV_of_the_valence_band_top_percent": {"O 2p": 97, "Si 3p": 1, "the rest": 2}, "shares_within_0.3_eV_of_the_conduction_band_bottom_percent": {"O 2p": 4, "Si 3p": 2, "the rest": 94}, "shares_of_the_highest_filled_state_percent": {"O 2p": 97, "Si 3p": 1, "the rest": 2}, "shares_of_the_lowest_empty_state_percent": {"O 2p": 2, "Si 3p": 1, "the rest": 97}}, "structure": {"cell": {"a": 6.881, "b": 7.4, "c": 8.646, "alpha": 99.35, "beta": 101.11, "gamma": 104.73}, "sites": [["Li", "2i", 0.1077, 0.2912, 0.1949], ["Li", "2i", 0.3626, 0.749, 0.8452], ["Mg", "2i", 0.1304, 0.8814, 0.6011], ["Mg", "2i", 0.382, 0.1194, 0.3906], ["Si", "2i", 0.0202, 0.7243, 0.2251], ["Si", "2i", 0.2608, 0.1071, 0.9691], ["Si", "2i", 0.2676, 0.4754, 0.5934], ["Si", "2i", 0.4586, 0.7245, 0.2327], ["O", "2i", 0.0838, 0.9108, 0.3697], ["O", "2i", 0.1006, 0.2381, 0.9425], ["O", "2i", 0.1196, 0.4606, 0.7248], ["O", "2i", 0.1747, 0.3051, 0.4345], ["O", "2i", 0.1779, 0.9046, 0.8417], ["O", "2i", 0.2086, 0.6511, 0.181], ["O", "2i", 0.3188, 0.1149, 0.1569], ["O", "2i", 0.3164, 0.6954, 0.581], ["O", "2i", 0.4364, 0.0845, 0.627], ["O", "2i", 0.4757, 0.2408, 0.9342], ["O", "2i", 0.4806, 0.4537, 0.7043]], "relaxed_in": "r²SCAN", "starting_structure": "a calculated one from the Materials Project"}, "ground_state": {"method": "r²SCAN", "program": "our DFT code", "energy_above_hull_meV_per_atom": 13, "magnetic_order": "none"}, "notes_on_the_results": {"notes": ["The rest of the states lies in shells that aren't named, such as most elements' outer s, or in no orbital, as between the atoms. At the conduction-band bottom it is so large that the named shells are a poor description. Most metals' empty p shells aren't projected on, so their neighbours' counts and shares take in part of that weight."]}, "run_times": {"this_property": ["Our DFT code, r²SCAN single point with density of states (38 atoms, 48 k-points, 504-point k-mesh for the density of states): 85 s on 16 vCPUs (AMD EPYC)."]}}